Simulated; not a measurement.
{"formula": "Ti6CBr12", "space_group": "P-1", "property": "a calculation that gave no result", "of": {"calculation": "a fit to the energies of spin orders", "settings": {"transition": "Néel"}}, "method": {"name": "a fit to the energies of spin orders, for the crystal as relaxed in r²SCAN+U+rVV10 (U = 1.4 eV on Ti)", "program": "The DFT code for the ground state"}, "notes": ["The remaining notes are on the crystal's structure and ground state.", "A non-collinear magnetic order, of which none was calculated, may be lower.", "In our tests on five chlorides and bromides, the gap in r²SCAN with a U was up to 1.5 eV too narrow.", "r²SCAN+U+rVV10 can choose the wrong magnetic order, or give one to a crystal that really has none.", "A U can give moments to a compound with one d electron that really has none, as it does the metal SrVO₃, and VO₂, whose ions really pair.", "With a U, an order of the d orbitals can distort a crystal far more than it really does."], "caution": "Some of these results are doubtful; see the notes after them.", "structure": {"cell": {"a": 8.209, "b": 8.254, "c": 8.261, "alpha": 107.43, "beta": 107.51, "gamma": 106.74}, "sites": [["Ti", "2i", 0.0284, 0.0913, 0.2823], ["Ti", "2i", 0.1007, 0.2875, 0.033], ["Ti", "2i", 0.3046, 0.0408, 0.1015], ["C", "1a", 0, 0, 0], ["Br", "2i", 0.0793, 0.2282, 0.6949], ["Br", "2i", 0.1432, 0.4431, 0.3692], ["Br", "2i", 0.2213, 0.6951, 0.0776], ["Br", "2i", 0.3136, 0.9228, 0.7737], ["Br", "2i", 0.373, 0.1467, 0.4474], ["Br", "2i", 0.4486, 0.3779, 0.1456]], "relaxed_in": "r²SCAN+U+rVV10 (U = 1.4 eV on Ti)", "starting_structure": "a guess, made by putting other elements into another crystal's structure, and relaxing or resizing it with learned potentials"}, "ground_state": {"method": "r²SCAN+U+rVV10", "program": "dft", "energy_above_hull_meV_per_atom": 116, "magnetic_order": "antiferromagnetic"}, "notes_on_the_results": {"notes": ["Those differ slightly, which adds to the error of any difference between the runs, and can by itself fail a check.", "The calculation in r²SCAN+U+rVV10 (U = 1.4 eV on Ti) gave no ordering temperature. The couplings were to be fitted to the energies of collinear orders. 15 runs were made, in cells of up to 38 atoms, of which 5 are left out, for moments that changed their sizes or directions. The k-meshes have 12 to 27 points. That leaves too few to fix the couplings, so there are no values. Spins that turn over or change size with their order don't follow a Heisenberg model.", "The remaining notes are on the crystal's structure and ground state.", "The crystal's relaxation began in space group R-3 with 19 atoms in the primitive cell, and didn't keep that symmetry."]}, "run_times": {"this_calculation": ["r²SCAN+U+rVV10 single point, 9 runs (spin-polarised): from 26 s to 47 s (both of those: 38 atoms, 12 k-points) on 16 vCPUs (Intel Xeon), summing to 5.3 min.", "r²SCAN+U+rVV10 single point, 6 runs (spin-polarised): from 66 s (19 atoms, 3×3×3 k-mesh) to 15 min (38 atoms, 12 k-points) on 16 vCPUs, summing to 46 min.", "Together these used 14 vCPU-hours."]}}